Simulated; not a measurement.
{"title": "A matched pair for the selective deposition of HfO₂: HfCl₄, with aniline as the inhibitor, on Rh(111) and on SiO₂", "precursor": "HfCl₄ [hafnium tetrachloride]", "inhibitor": "aniline", "series": ["Selective deposition: HfCl₄ [hafnium tetrachloride], after aniline, on two surfaces. The first is each member in turn, and the second is amorphous SiO₂ with 4.1 OH per nm²"], "method": "Plane-wave PAW DFT, on periodic slabs. Learned potentials quenched any glass and proposed the poses and paths, and r²SCAN+rVV10 refined the lowest, so it gives the structures, bond lengths and charges. The other functionals' energies are single points on those structures, with hybrids only where the slab has a gap. A lower pose or path may exist, and only a few sorts of first reaction were searched. On a layer those were up to three sorts at what is left of the surface, and one attack on the inhibitor.", "known_errors": "Such calculations failed our test of whether they predict a measured selectivity. A kinetic rule, which we fixed beforehand, turned their energies into a call of growth on one surface, on the other, or with no selectivity. It was right for 22 of 50 published cases (44%), where always saying “no selectivity” is right for 25. Of the 25 selective cases it got 6 and had 3 backwards, and it called 9 of the other 25 selective. Where all the functionals agreed it was right for 19 of 38. On 24 further cases it got 11, as does that same guess. This tests the slabs, the energies and that rule together, and says nothing of any one energy's accuracy. The simpler comparisons of rates that are given here weren't tested themselves, and neither they nor the methods' agreement should be read as a forecast of whether or where a film grows. Each surface is one small, ideal patch, which is taken to stay as it is. A rate is that of the most reactive site that was found, however scarce, so a face with few such sites can seem as reactive as one with many. Steps, grain boundaries, dirt, later reactions, the precursor's decomposition in the gas and the growth of nuclei are left out, so a ratio of first steps' rates isn't a film's selectivity. This method's transition states missed our check against measurements: r²SCAN+rVV10 put 18 of 19, mostly of small molecules on silicon and metals, lower against the gas than experiments do, and was off by 0.38 eV on average (76% of their mean size, or 3.7 decades in a rate at 250 °C), and rev-vdW-DF2 by 0.30 eV (59%). A second check judged r²SCAN+rVV10's mean errors by pass marks that we fixed beforehand. Its measurements are mostly of small molecules, and its desorptions mostly of weakly bound ones, near 200 K. The 55 free-energy barriers to desorption from metals were 22% off, mostly too high, which passes, but is no better than guessing one value for all (rev-vdW-DF2 was 30% off, mostly too low, and misses). Without Au and Ag r²SCAN+rVV10's error is 32%, which would miss. The 31 on bare oxides and graphite were 18% off, which passes (rev-vdW-DF2 was 29% off, and misses). The 20 prefactors of desorption were 1.5 decades off, mostly too high, which only just passes, but is no better than guessing one value for all. The 16 free-energy barriers to a first reaction on metals were 26% off, mostly too low, which misses (rev-vdW-DF2 was 26% off, mostly too low, and misses). The 14 free-energy barriers to a layer's decomposition on metals were 51% off, mostly too high, which misses, and is no better than guessing one value for all (rev-vdW-DF2 was 50% off, and misses). The worst was four times too high, in a perfect layer that left its fragments no free site, and 3 more layers gave no value. The 10 chances that a precursor reacts at a collision were 4.2 decades off, too high in 8, which misses, and is no better than guessing one value for all (rev-vdW-DF2 was 4.0 decades off, too high in 8, and misses). About half of those references are our estimates from the dose that saturates a face, whereas the calculation is for its best site. The 12 chances that H₂ or CH₄ reacts at a collision with a metal were 1.6 decades off, too high in 12, which passes (rev-vdW-DF2 was 1.0 decades off, too high in 10, and passes). The 43 full layers' densities were 27% off, which misses. On metals the outcome was right for 42 of 43 molecules that react on heating, and 18 of 27 that leave whole, which misses. Another 5 of its slowest cases hadn't ended. No rate was checked for a precursor of Mo, Ru or Hf, on a native oxide, or for any precursor on a layer. The SiO₂ slab isn't in its lowest form. The values here count from the slab as it was prepared, unless they say otherwise.", "definitions": "Energies are electronic ones, in eV, with no zero-point term. A binding energy, a top and a reaction energy count from the surface and the molecule apart, and are negative where they lie lower. A reaction's top is its highest saddle, or what stands in for one, and its products may lie higher still. Its barrier is that top above the whole molecule's bound state, as it's given. No barrier was searched between that state and the gas or a path's start, so the desorption barrier is taken as the binding's size. A reaction's values are those of the site where its path was followed, and its product may lie lower at another. A table of the fastest reaction's rates takes each method's own fastest at each temperature. But on a layer each reaction's way in from the gas was followed too, and gives the top where it's the harder step. A star marks what is bound to the surface, and ·H a molecule or ligand that has taken up a hydrogen.", "rates": {"about": "Rates are by transition-state theory, from each named method's energies on r²SCAN+rVV10's structures, with a value for each temperature. The spread is the range of the methods' logarithms. rev-vdW-DF2 and optB88-vdW are close kin, so their agreement shows little. Gases are ideal, with their translation, rigid rotation, symmetry number and spin. Calculated vibrations are r²SCAN+rVV10's harmonic ones, of the whole molecule and of the surface's light atoms that it engages. A small imaginary one counts as real, and any under 50 cm⁻¹ is raised to that. Estimated vibrations come from a rule of ours, which turns a gas's rigid motions into soft vibrations and is fitted to calculated ones, so their prefactors are only typical ones. On 919 calculated states, most of them outside that fit, it misses the free energy's thermal part by 12% on average (about 13-fold in a rate at 280 °C), and by far more with bulky ligands, so it's shifted to match a like calculated state where there is one. Every site is taken to cover 0.2 nm², to match the calculated one, to ignore its neighbours and to trap each molecule that strikes it while it's empty. Desorption follows from that by detailed balance. “At once” marks a constant over kT/h, about 10¹³ s⁻¹, where this theory fails and no spread is given. A reaction's rate is how fast an unreacted site is converted for good, if that were its only reaction. A product can fall back until its by-product leaves, or until a further step uses it up, which is assumed to take a second. Only the time that a site spends unreacted is counted, so a rate can exceed that step's. An H atom that splits off an arriving molecule on a metal is assumed not to return. The rate includes the wait for a molecule, so it can't exceed the collisions, and methods that all reach that limit may still differ on the barrier. Tunnelling, other conformers and a weakly bound molecule's free gliding are left out, so the spread isn't the whole error. These are single steps on an ideal face, and not rates of growth.", "celsius": [150, 250, 350], "pressures_Pa": {"precursor": 10, "inhibitor": 100}}, "surfaces": {"Rh(111)": {"is": "bare Rh(111)", "note": "In r²SCAN+rVV10 this slab is slightly lower with weak magnetic moments, which are probably an artefact of the functional.", "work_function_eV": {"r²SCAN+rVV10": 5.22}}, "SiO₂": {"is": "amorphous SiO₂ with 4.1 OH per nm²", "note": "This is one patch of 1.5 nm² of one glass, whose sites differ from each other and from other patches'. It has strained small rings, and hollows about 5 Å deep.", "slab's_band_edges_from_the_vacuum_eV": {"r²SCAN+rVV10": {"highest_filled": -8.15, "lowest_empty": -1.93}, "HSE06-D3(BJ)": {"highest_filled": -9.09, "lowest_empty": -1.75}}}}, "precursor_on_the_clean_surfaces": {"Rh(111)": {"cell": "0.99 nm², 64 atoms before the gas, 3×3 k-points and 510 eV", "whole_molecule": {"held_by": "4 bonds between its Hf and the face's Rh and 3 bonds between its Cl and the face's Rh", "shortest_distances_Å": {"its Hf to the face's Rh": 2.47, "its Cl to the face's Rh": 2.41}, "its_most_stretched_bond": "Hf–Cl, by 9%", "bader_charge_of_the_bound_molecule_e": -0.14, "binding_energy_eV": {"r²SCAN+rVV10": -2.68, "rev-vdW-DF2": -2.13, "optB88-vdW": -2.13, "spread": "0.55 eV (21%)"}, "vibrations": "calculated", "desorption": {"log10_prefactor_per_second_at_250_C": 17.1, "log10_rate_constant_per_second": {"r²SCAN+rVV10": [-13.5, -7.7, -3.7], "rev-vdW-DF2": [-7.0, -2.4, 0.7], "optB88-vdW": [-7.1, -2.4, 0.7], "spread": [6.5, 5.3, 4.4]}}}, "fastest_reaction_by_r²SCAN+rVV10_at_250_C": {"equation": "HfCl₄ → HfCl₃* + Cl*", "doubts": ["Some of these results are doubtful; see the notes after them."], "sort": "scission of its Hf–Cl bond", "lengths_at_its_top_Å": {"Hf–Cl, parting": 3.17}, "bader_charge_of_the_gas's_atoms_at_its_end_e": -0.08, "reaction_energy_eV": {"r²SCAN+rVV10": -2.58, "rev-vdW-DF2": -2.04, "optB88-vdW": -1.99, "spread": "0.59 eV (23%)"}, "vibrations": "calculated", "log10_prefactor_per_second_at_250_C": 12.7, "notes_on_the_results": {"doubts": ["By r²SCAN+rVV10 at 250 °C its product mostly falls back, so its rate rests on the assumed further step, and would be higher if that is quicker, as when its parts move apart on the metal or one of them desorbs."]}}}, "SiO₂": {"cell": "1.45 nm², 101 atoms before the gas, 1×1 k-points and 540 eV", "whole_molecule": {"held_by": "2 bonds between its Hf and the face's O and 2 hydrogen bonds between its Cl and the face's H", "shortest_distances_Å": {"its Hf to the face's O": 2.32, "its Cl to the face's H": 2.36}, "its_most_stretched_bond": "Hf–Cl, by 6%", "bader_charge_of_the_bound_molecule_e": -0.04, "binding_energy_eV": {"r²SCAN+rVV10": -1.32, "rev-vdW-DF2": -1.03, "optB88-vdW": -1.28, "HSE06-D3(BJ)": -1.36, "ωB97M-V": -1.44, "spread": "0.41 eV (31%)"}, "vibrations": "calculated", "desorption": {"log10_prefactor_per_second_at_250_C": 17.4, "log10_rate_constant_per_second": {"r²SCAN+rVV10": [3.0, 5.7, 7.6], "rev-vdW-DF2": [6.4, 8.5, 9.9], "optB88-vdW": [3.5, 6.2, 8.0], "HSE06-D3(BJ)": [2.5, 5.4, 7.3], "ωB97M-V": [1.6, 4.6, 6.7], "spread": [4.8, 3.9, 3.2]}}}, "fastest_reaction_by_r²SCAN+rVV10_at_250_C": {"equation": "O–H* + HfCl₄ → O–HfCl₃* + HCl", "sort": "exchange of its Cl with the face's O–H", "lengths_at_its_top_Å": {"O–H, parting": 1.39, "H–Cl, forming": 1.43, "Hf–O, forming": 2.1}, "reaction_energy_with_the_by_product_in_the_gas_eV": {"r²SCAN+rVV10": -0.56, "rev-vdW-DF2": -0.43, "optB88-vdW": -0.59, "HSE06-D3(BJ)": -0.66, "ωB97M-V": -0.67, "spread": "0.24 eV (43%)"}, "desorption_barrier_of_the_by_product_eV": {"r²SCAN+rVV10": 0.5, "rev-vdW-DF2": 0.4, "optB88-vdW": 0.49, "HSE06-D3(BJ)": 0.43, "ωB97M-V": 0.49, "spread": "0.10 eV (20%)"}, "vibrations": "calculated", "log10_prefactor_per_second_at_250_C": 12.5}}}, "inhibitor_on_the_clean_surfaces": {"Rh(111)": {"cell": "0.99 nm², 64 atoms before the gas, 3×3 k-points and 510 eV", "whole_molecule": {"held_by": "6 bonds between its C and the face's Rh and 1 bond between its N and the face's Rh", "shortest_distances_Å": {"its C to the face's Rh": 2.13, "its N to the face's Rh": 2.18}, "its_most_stretched_bond": "C–C, by 6%", "bader_charge_of_the_bound_molecule_e": -0.12, "binding_energy_eV": {"r²SCAN+rVV10": -3.25, "rev-vdW-DF2": -2.84, "optB88-vdW": -2.62, "spread": "0.63 eV (19%)"}, "vibrations": "calculated", "desorption": {"log10_prefactor_per_second_at_250_C": 19.8, "log10_rate_constant_per_second": {"r²SCAN+rVV10": [-18.6, -11.2, -6.3], "rev-vdW-DF2": [-13.8, -7.4, -3.0], "optB88-vdW": [-11.1, -5.2, -1.2], "spread": [7.5, 6.0, 5.1]}}}, "fastest_reaction_by_r²SCAN+rVV10_at_250_C": {"equation": "aniline → NHPh* + H*, by N–H scission", "doubts": ["Some of these results are doubtful; see the notes after them."], "sort": "scission of its N–H bond", "lengths_at_its_top_Å": {"N–H, parting": 1.45}, "bader_charge_of_the_gas's_atoms_at_its_end_e": -0.68, "reaction_energy_eV": {"r²SCAN+rVV10": -2.97, "rev-vdW-DF2": -2.53, "optB88-vdW": -2.24, "spread": "0.73 eV (25%)"}, "vibrations": "calculated", "log10_prefactor_per_second_at_250_C": 13.7, "notes_on_the_results": {"doubts": ["By r²SCAN+rVV10 at 250 °C its H could return within a second, so its rate holds only if that H is carried off.", "Its reaction energy is that of a lower form of the product, to which no way was calculated."]}}, "other_reactions": [{"equation": "aniline → C₆H₆N* + H*, by C–H scission", "r²SCAN+rVV10": {"reaction_energy_eV": -2.56}}]}, "SiO₂": {"cell": "1.45 nm², 101 atoms before the gas, 1×1 k-points and 540 eV", "whole_molecule": {"held_by": "1 hydrogen bond between its N and the face's H", "shortest_distances_Å": {"its N to the face's H": 1.73}, "bader_charge_of_the_bound_molecule_e": 0.11, "binding_energy_eV": {"r²SCAN+rVV10": -1.13, "rev-vdW-DF2": -1.03, "optB88-vdW": -1.3, "HSE06-D3(BJ)": -1.16, "ωB97M-V": -1.17, "spread": "0.27 eV (24%)"}, "vibrations": "calculated", "desorption": {"log10_prefactor_per_second_at_250_C": 17.4, "log10_rate_constant_per_second": {"r²SCAN+rVV10": [5.1, 7.5, 9.0], "rev-vdW-DF2": [6.3, 8.5, 9.9], "optB88-vdW": [3.1, 5.8, 7.7], "HSE06-D3(BJ)": [4.7, 7.2, 8.8], "ωB97M-V": [4.7, 7.1, 8.7], "spread": [3.2, 2.7, 2.2]}}}, "fastest_reaction_by_r²SCAN+rVV10_at_250_C": {"equation": "OH* + aniline → NHPh* + H₂O", "doubts": ["Some of these results are doubtful; see the notes after them."], "sort": "condensation of its N–H with the face's O–H group", "lengths_at_its_top_Å": {"N–H, parting": 1.34, "O–H, parting": 1.34, "Si–N, forming": 1.85, "H–O, forming": 1.18}, "desorption_barrier_of_the_by_product_eV": {"r²SCAN+rVV10": 0.5, "rev-vdW-DF2": 0.38, "optB88-vdW": 0.46, "HSE06-D3(BJ)": 0.39, "ωB97M-V": 0.47, "spread": "0.12 eV (24%)"}, "vibrations": "calculated", "log10_prefactor_per_second_at_250_C": 11.8, "notes_on_the_results": {"doubts": ["An approximate top stands in for its transition state, so its rate is rough.", "Its top is a saddle that a separate search of ours found, and wasn't converged again here."]}}, "other_reactions": [{"equation": "aniline → NHPh* + H*, by N–H scission, opening one of the face's Si–O bonds", "r²SCAN+rVV10": {"reaction_energy_eV": -0.46}, "notes_on_the_results": {"doubts": ["At 250 °C its product mostly falls back."]}}]}}, "inhibitor_layers": {"Rh(111)": {"form": "a layer of C₆H₆N from aniline, held by C–Rh and N–Rh bonds (aniline → C₆H₆N* + ½ H₂)", "molecules_in_the_cell": 3, "molecules_per_nm2": 3.0, "height_Å": 3.9, "bonds_to_the_face": {"N–Rh": {"for_each_molecule": 1.3, "mean_Å": 2.13}, "C–Rh": {"for_each_molecule": 3.7, "mean_Å": 2.18}}, "share_of_the_face_hidden_from_above": 0.91, "widest_opening_from_above_Å": 2.0, "widest_opening_with_one_missing_Å": 4.1, "energy_of_adding_the_first_eV": {"r²SCAN+rVV10": -2.34, "rev-vdW-DF2": -2.06, "optB88-vdW": -1.89, "spread": "0.45 eV (19%)"}}, "SiO₂": {"form": "a layer of C₆H₆N from aniline, held by N–Si bonds, in place of some of the face's OH (aniline + OH* → C₆H₆N* + H₂O)", "molecules_in_the_cell": 5, "molecules_per_nm2": 3.4, "height_Å": 3.9, "bonds_to_the_face": {"N–Si": {"mean_Å": 1.7}}, "hydrogen_bonds": {"the face's O–H to its N": {"for_each_molecule": 0.2, "mean_Å": 1.78}, "its N–H to the face's O": {"for_each_molecule": 0.2, "mean_Å": 2.17}}, "share_of_the_face_hidden_from_above": 0.81, "widest_opening_from_above_Å": 3.2, "widest_opening_with_one_missing_Å": 4.3, "energy_of_adding_the_first_eV": {"r²SCAN+rVV10": 0.11, "rev-vdW-DF2": 0.12, "optB88-vdW": -0.07, "HSE06-D3(BJ)": -0.05, "ωB97M-V": 0.0, "spread": "0.19 eV (173%)"}, "notes_on_the_results": {"doubts": ["By r²SCAN+rVV10 this form wouldn't be taken up in 100 s at 100 Pa and then stay for a second, between 100 and 300 °C, so the layer may not form.", "At 200 °C, with the inhibitor at 100 Pa and what it gives off at 0.1 Pa, this layer's free energy is about 0.4 eV a cell above that of a layer of 1 molecule, by r²SCAN+rVV10 and a lone molecule's thermal terms. So it would fill only with more of the inhibitor, or less of that gas."]}}}, "precursor_on_a_full_layer": {"Rh(111)": {"cell": "0.99 nm², with 103 atoms in the slab and its layer, 2×2 k-points and a cutoff of 510 eV", "not_searched": ["The products of scission of its Hf–Cl bond didn't keep their bonds as DFT relaxed them."], "whole_molecule": {"held_by": "bonding of its Hf to an inhibitor's N", "shortest_distances_Å": {"its Hf to an inhibitor's N": 2.31}, "height_of_its_Hf_above_the_undisturbed_layer's_highest_heavy_atom_Å": 0.0, "bader_charge_of_the_bound_molecule_e": -0.11, "binding_energy_eV": {"r²SCAN+rVV10": -1.06, "rev-vdW-DF2": -0.96, "optB88-vdW": -1.24, "spread": "0.28 eV (26%)"}, "vibrations": "estimated", "desorption": {"log10_prefactor_per_second_at_250_C": 17.5, "log10_rate_constant_per_second": {"r²SCAN+rVV10": [5.6, 7.9, 9.4], "rev-vdW-DF2": [6.8, 8.9, 10.2], "optB88-vdW": [3.4, 6.1, 7.9], "spread": [3.4, 2.8, 2.3]}}}}, "SiO₂": "It wasn't calculated, since this layer isn't shown to stay at any of these temperatures, by any of the methods."}, "precursor_on_a_layer_with_one_molecule_missing": {"Rh(111)": {"cell": "0.99 nm², with 90 atoms in the slab and its layer, 2×2 k-points and a cutoff of 510 eV", "doubts": ["Some of these results are doubtful; see the notes after them."], "whole_molecule": {"held_by": "bonding of its Hf to an inhibitor's N, bonding of its Cl to the face's Rh, bonding of its Hf to the face's Rh and hydrogen bonding of its Cl to an inhibitor's H", "shortest_distances_Å": {"its Cl to the face's Rh": 2.44, "its Hf to an inhibitor's N": 2.05}, "height_of_its_Hf_above_the_undisturbed_layer's_highest_heavy_atom_Å": 1.0, "bader_charge_of_the_bound_molecule_e": -0.09, "binding_energy_eV": {"r²SCAN+rVV10": -1.95, "rev-vdW-DF2": -1.55, "optB88-vdW": -1.62, "spread": "0.40 eV (21%)"}, "vibrations": "estimated", "desorption": {"log10_prefactor_per_second_at_250_C": 17.5, "log10_rate_constant_per_second": {"r²SCAN+rVV10": [-5.1, -0.8, 2.2], "rev-vdW-DF2": [-0.3, 3.1, 5.4], "optB88-vdW": [-1.1, 2.5, 4.9], "spread": [4.8, 3.9, 3.2]}}}, "reactions": "No further reaction was searched, since in the learned potential the precursor reacts freely with the face itself. The products of scission of its Hf–Cl bond didn't keep their bonds as DFT relaxed them.", "notes_on_the_results": {"doubts": ["The search moved inhibitors by up to 1.8 Å across the face, and the energies include that. No barrier to those moves was calculated, so the layer may block more than this shows."]}}, "SiO₂": "It wasn't calculated, since this layer isn't shown to stay at any of these temperatures, by any of the methods."}, "comparison": {"about": "These are calculated steps on ideal slabs, and no forecast of whether or where a film grows, even where the methods agree. A rule that we built on such steps called 22 of 50 published cases of selective deposition rightly (44%), where always saying “no selectivity” gets 25. What follows comes from the same states as the rates above. The precursor's uptake is how often an empty site gains it for at least a second. Where the bound molecule stays that long, every collision is assumed to count, less any that a calculated saddle before that state turns back. Otherwise it's the collisions times the chance of its likeliest reaction that leaves its central atom there. It has a range where a product can fall back or carry that atom off, or where the whole molecule, if it ignored its neighbours, would fill most sites but leaves within a second, as the further step that uses that state up takes a second or no time. Where r²SCAN+rVV10 has a by-product leave within that second, its calculated exit is the further step, and gives no range. By our own criterion the inhibitor stays where a lone molecule takes the layer's form within 100 s at 100 Pa, and then can't return to the gas within a second. A form that loses an H to a metal, or an acidic one to a bare metallic nitride's N or a metal's adsorbed O (whose hop to the metal is assumed), stays instead unless it's over 0.2 eV uphill in free energy, with that H adsorbed or gone as H₂ at 0.1 Pa, and always where we lack the H's energy. The layer is then taken to be complete, unless heat removes one of its molecules, or takes one over the top of a scission on a metal (other than a β hydrogen's), within a second, which may only thin it, and the precursor then has no rate. Nor has it where a form that wouldn't last crosses such a top, or loses one of two fragments other than H, sooner than it returns to the gas. Otherwise, where no form stays the surface is taken to be clean, though a few molecules may still break there, and where only another form does, whose layer wasn't calculated, the precursor has no rate. A layer is full by our own cut-off on what a further molecule gains, and a missing molecule's site is as it was before the inhibitor came. Further bonds, cross-links and reactions of a molecule's leftover ligands are left out, and only a few sorts of loss were searched. A form that has given off a by-product is assumed not to return, though on a hydroxylated oxide it might, by taking a neighbouring OH's proton.", "the_inhibitor's_fate": {"Rh(111)": {"note": "These leave out its decomposition, which has no calculated rate.", "r²SCAN+rVV10": ["stays unless it decomposes", "stays unless it decomposes", "stays unless it decomposes"], "rev-vdW-DF2": ["stays unless it decomposes", "stays but may not fill its layer", "stays but may not fill its layer"], "optB88-vdW": ["stays unless it decomposes", "stays unless it decomposes", "stays but may not fill its layer"]}, "SiO₂": {"r²SCAN+rVV10": ["reacts too slowly to stay", "reacts too slowly to stay", "reacts too slowly to stay"], "rev-vdW-DF2": ["reacts too slowly to stay", "reacts too slowly to stay", "reacts too slowly to stay"], "optB88-vdW": ["reacts too slowly to stay", "reacts too slowly to stay", "reacts too slowly to stay"], "HSE06-D3(BJ)": ["reacts too slowly to stay", "reacts too slowly to stay", "reacts too slowly to stay"], "ωB97M-V": ["reacts too slowly to stay", "reacts too slowly to stay", "reacts too slowly to stay"]}}, "log10_of_the_precursor's_uptake_on_Rh(111)_over_that_on_SiO₂": {"without the inhibitor": {"r²SCAN+rVV10": [0.0, 0.0, 0.0], "rev-vdW-DF2": [0.1, 0.4, 0.0], "optB88-vdW": [0.0, 0.0, "-1.3 to 0.1"], "spread": [0.1, 0.4, 1.3]}}, "at_250_C": {"the inhibitor": "By r²SCAN+rVV10, on Rh(111) the inhibitor stays unless it decomposes, and on SiO₂ it reacts too slowly to stay. On Rh(111) no rate is given for the layer's loss by heat or H₂O. On SiO₂ the inhibitor would react in about 10^4.9 s, so a longer dose or a slightly lower barrier would leave some of it. On SiO₂ the inhibitor's own barrier is rough, as its top is no saddle.", "without the inhibitor": "By r²SCAN+rVV10, on Rh(111) the precursor binds by 2.7 eV and stays, and is assumed to be taken up at every collision, which is an upper limit, as any barrier on its way in is left out. On SiO₂ the precursor is taken up by reacting (O–H* + HfCl₄ → O–HfCl₃* + HCl), at about 10^4 s⁻¹. Its calculated uptake is within tenfold on the two by all 3 methods. It's over 1 s⁻¹ on both by all 3 methods."}}, "run_times": {"about": "Measured hours of all the calculations that this pair draws on, most of which other records share. A card is a GPU.", "programs": ["dft", "dft", "PET-MAD-S 1.6.0", "simple-dftd3 1.7"], "r²SCAN+rVV10": {"core_hours": 1127.92}, "rev-vdW-DF2": {"core_hours": 62.64}, "optB88-vdW": {"core_hours": 56.15}, "HSE06-D3(BJ)": {"core_hours": 2.75, "card_hours": 0.1}, "ωB97M-V": {"core_hours": 6.97, "card_hours": 0.2}, "searches, and other runs": {"core_hours": 238.2, "card_hours": 0.17}}}